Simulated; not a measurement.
{"formula": "Rb2MnI6", "space_group": "Fm-3m", "property": "Bader charges", "method": {"name": "r²SCAN+U+rVV10 (U = 1.7 eV on Mn), with Bader's analysis of the density", "program": "our DFT code", "known_error": "In our tests on over 100 crystals, our DFT code's and VASP's mean charges of an element differed by 0.01 e in the median, and by about 0.3 e at most, in perchlorates, where our DFT code's match a calculation with all the electrons."}, "notes": ["A Bader charge is not an oxidation state: in a salt it's usually smaller, and in an alloy it also counts how the atoms share the space.", "Our own script averages the atoms' charges, and gives any maximum of the density on a bond between two like atoms of a non-metal or metalloid to those atoms.", "Electrons between the atoms, as in an electride, count as an atom's unless the density has a maximum there.", "The values leave out spin–orbit coupling.", "The remaining notes are on the crystal's structure and ground state.", "r²SCAN+U+rVV10 can choose the wrong magnetic order, or give one to a crystal that really has none."], "caution": "The crystal's structure or ground state is in some doubt; see the notes after the results.", "structure": {"cell": {"a": 11.181}, "sites": [["Rb", "8c", 0.25, 0.25, 0.25], ["Mn", "4a", 0, 0, 0], ["I", "24e", 0.2468, 0, 0]], "relaxed_in": "r²SCAN+U+rVV10 (U = 1.7 eV on Mn)", "starting_structure": "a calculated one from the Alexandria database"}, "values": {"mean_charges_e": {"Rb": 0.85, "Mn": 1.18, "I": -0.48}, "mean_basin_volumes_Å3": {"Rb": 29.9, "Mn": 11.9, "I": 46.3}}, "ground_state": {"method": "r²SCAN+U+rVV10", "program": "our DFT code", "energy_above_hull_meV_per_atom": 81, "magnetic_order": "ferromagnetic", "kind_of_order_is_decided_in_this_method": false}, "notes_on_the_results": {"notes": ["The remaining notes are on the crystal's structure and ground state.", "The magnetic order is undecided, since the orders that were compared may have ended in different structures or states.", "The crystal comes out as a metal with its U, which suits insulators: a U favours moments, and an order of charges or orbitals that would open a gap can be missed."]}, "run_times": {"this_property": ["Our DFT code, r²SCAN+U+rVV10 single point with Bader charges (9 atoms, 8×8×8 k-mesh, spin-polarised): 40 s on 16 vCPUs (Intel Xeon)."]}}